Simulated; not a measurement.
{"formula": "HgCdS2", "space_group": "P-4m2", "property": "infrared spectrum", "method": {"name": "r²SCAN+rVV10, from the harmonic vibrations at Γ and the Born charges, with the response to a field in r²SCAN", "program": "dft", "known_error": "In our tests of r²SCAN on 200 measured infrared and Raman lines of 41 crystals, half of the frequencies were within 1.6% and nine in ten within 7%, soft ones worst, but no intensity was compared with a measurement."}, "notes": ["By symmetry, the optical modes are A1, seen in Raman spectra alone; and 2B2 + 3E, seen in both Raman and infrared spectra.", "Only a few kinds of bond are examined in naming a mode's motion, so it may also stretch others.", "The lines are at their harmonic, transverse frequencies. Stability away from Γ wasn't calculated. Intensities are areas, averaged over directions and for a mole of the formula as it's written. A relative one has the largest as 100, and is null where symmetry forbids the line. Brackets give the direction of the field that is absorbed. Only the main shares of the kinetic energy are given.", "The values leave out spin–orbit coupling.", "The remaining notes are on the crystal's structure and ground state.", "Without spin–orbit coupling, a narrow gap in r²SCAN+rVV10 of a compound of Sb, Te, Hg or Tl can be too wide as well as too narrow."], "structure": {"cell": {"a": 4.16, "c": 5.85}, "sites": [["Hg", "1a", 0, 0, 0], ["Cd", "1c", 0.5, 0.5, 0.5], ["S", "2g", 0, 0.5, 0.2533]], "relaxed_in": "r²SCAN+rVV10", "starting_structure": "a calculated one from the Open Quantum Materials Database"}, "values": {"infrared_active_lines": 5, "strongest_line_cm-1": 201, "its_intensity_km_per_mol": 876, "total_intensity_km_per_mol": 1379, "highest_polar_longitudinal_frequency_cm-1": 283, "lines": [{"frequency_cm-1": 28, "symmetry": "E (⊥ c)", "relative_intensity": 1, "raman_active": true, "kinetic_energy": "Cd 50%, Hg 39%"}, {"frequency_cm-1": 119, "symmetry": "B2 (∥ c)", "relative_intensity": 2, "raman_active": true, "kinetic_energy": "Cd 48%, Hg 45%"}, {"frequency_cm-1": 201, "symmetry": "E (⊥ c)", "relative_intensity": 100, "raman_active": true, "kinetic_energy": "S 84%", "motion": "stretches Hg–S"}, {"frequency_cm-1": 207, "symmetry": "B2 (∥ c)", "relative_intensity": 50, "raman_active": true, "kinetic_energy": "S 76%, Cd 23%", "motion": "stretches Cd–S and Hg–S"}, {"frequency_cm-1": 273, "symmetry": "E (⊥ c)", "relative_intensity": 4, "raman_active": true, "kinetic_energy": "S 88%", "motion": "stretches Cd–S"}, {"frequency_cm-1": 284, "symmetry": "A1", "relative_intensity": null, "raman_active": true, "kinetic_energy": "S 100%", "motion": "stretches Hg–S and Cd–S"}]}, "ground_state": {"method": "r²SCAN+rVV10", "program": "dft", "energy_above_hull_meV_per_atom": 26, "magnetic_order": "none"}, "notes_on_the_results": {"notes": ["The Born charges, as means over directions and each element's atoms, are 2.72 for Hg, 2.27 for Cd and −2.49 for S."]}, "run_times": {"this_property": ["r²SCAN+rVV10 finite-difference Γ-point phonons with their ground state (4 atoms, 392 k-points): 38 s on 16 vCPUs (AMD EPYC).", "r²SCAN DFPT permittivity and Born charges with their ground state (4 atoms, 392 k-points, further k-points of its own for the field's response): 48 s on 4 vCPUs (AMD EPYC).", "Together these used 13 vCPU-minutes."]}}